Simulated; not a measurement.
{"step": "CH3NC(CH3)NCH2O* + O* → CH3NC(CH3)NCHO* + OH*", "face": "Cu(111)", "about": "Part of a network of reactions for the thermal atomic layer deposition of Cu on itself. The slab was cut from the crystal at rev-vdW-DF2's lattice (a = 3.608 Å), and is 6.2 Å thick, with its lowest 50% of atoms held. In rev-vdW-DF2's tests of this slab with Cl, CO and an adatom, a finer k-mesh than the energies' moved an energy of adsorption by up to 0.02 eV (1.4%), a wider cell (where the site was the same) by 0.03 eV (2.2%), and more held layers by 0.04 eV (3.0%), where the percentages are of those energies' mean size.", "method": "Plane-wave PAW DFT in our DFT code. rev-vdW-DF2 made the structures and vibrations, from starts that learned potentials proposed, and r²SCAN+rVV10, optB88-vdW and RPBE are single points on those structures. optB88-vdW is close kin to rev-vdW-DF2, so their agreement shows little, and RPBE has no dispersion, so it binds large fragments too weakly. A star marks what is adsorbed. Each fragment is alone in its cell on a clean face, where a film that grows is crowded and rough. Energies are electronic, with no zero-point energy unless they say so. The slab is Cu64, with its lowest 32 atoms held, in a cell of 0.90 nm² by 25 Å, with a dipole correction. Its k-mesh is 2×2 shifted for structures and 4×4 shifted for energies, which are extrapolated from a Gaussian smearing of 0.2 eV. Each energy had a search for lower electronic states. rev-vdW-DF2's also tested for a magnet, and the other methods have spin only where it found one. Wavenumbers are with the slab held still, so by the reduced mass the stretch of a bond to one of its atoms is too low, by up to about half where that atom is much the lighter. Reactants and products are each at their lowest found, and apart, from runs that aren't among those timed here. Atoms count as bonded within 1.22 times the sum of their covalent radii plus 0.1 Å, and hollows of different stacking aren't told apart.", "search": "The learned potential PET-MAD began 18 scans and 40 guesses with the bonds half made, and refined the lowest, which it also tried at 24 other places. Another learned potential climbed from 32 copies of the lowest tops. DFT tried 3 of the lowest paths, and a lower one may exist. Moves between sites and conformers are taken to be faster than the step. One calculator jumped between all these structures, which is the likely cause of any warning on its trajectory's energy.", "known_errors": ["Against 15 barriers of small molecules on Ru, Rh, Ir and NiAl, derived from measurements (three are those of functionals that match molecular beams, one of them RPBE), the mean absolute error was 0.41 eV (46% of the mean size) in rev-vdW-DF2, 0.50 (55%) in r²SCAN+rVV10, 0.35 (39%) in optB88-vdW and 0.16 (18%) in RPBE. On average rev-vdW-DF2 put the 7 from the gas 0.56 eV (77%) too low, the 5 splittings on the surface 0.29 eV (31%) too low and the 3 recombinations 0.28 eV (22%) too high. In rev-vdW-DF2, 29 differences between them of over 0.2 eV (0.87 on average) were 58% off, and 86% had the right sign. So rev-vdW-DF2 missed our pass mark (0.2 eV and 25%, with differences under 50% off and 85% right in sign). RPBE met it. Trends between faces are barely tested. No measured case had a halogen, a precursor or a large ligand, or was on Mo or a silicide.", "A random 162 steps were searched again on PET-MAD alone, about three times as hard and from another seed. In rev-vdW-DF2 its top was over 0.1 eV lower (about 14% of a typical barrier) in 24, and that much higher in 11. Only 10 of the lower ones were converged saddles that lead to the products, and those were at most 0.5 eV lower.", "As a test of the program alone, VASP made r²SCAN+rVV10 single points on the same structures for 1099 steps of smaller fragments without spin. Its barriers differed from our DFT code's by a mean 0.004 eV (0.6% of their mean size), and by at most 0.03."], "outcome": "The top is a saddle that was converged on DFT's forces, with a negative curvature along its mode. DFT relaxations from its two sides gave the structures before and after it. Those could stop at 0.05 eV/Å, so either may be a shelf and no true minimum.", "top_above_the_reactants_eV": {"rev-vdW-DF2": 0.82, "r²SCAN+rVV10": 0.97, "optB88-vdW": 0.86, "RPBE": 0.86, "range": "0.15 eV, 17% of their mean size (0.15 eV without RPBE)"}, "reaction_energy_eV": {"rev-vdW-DF2": -0.91, "r²SCAN+rVV10": -0.85, "optB88-vdW": -0.9, "RPBE": -1.06, "range": "0.21 eV, 23% of their mean size (0.06 eV without RPBE)", "signs": "agree"}, "rates": {"about": "By transition-state theory, at kT/h over the highest in free energy of the top and the two sides, with no tunnelling, diffusion or count of equivalent paths. Where two fragments meet, a constant is per site, and is to be multiplied by both coverages. The adsorbate's atoms vibrate harmonically on a rigid slab, with imaginary modes and those under 50 cm⁻¹ raised to that, which understates the entropy of what is loosely bound.", "°C": [200, 300, 400], "forward": {"rev-vdW-DF2_zero_point_change_to_the_top_eV": -0.15, "rev-vdW-DF2_prefactor_over_the_top_at_300_°C_per_s": "6.0e+12", "log10_rate_constant_per_s": {"rev-vdW-DF2": [5.6, 6.9, 7.8], "r²SCAN+rVV10": [4.0, 5.6, 6.7], "optB88-vdW": [5.2, 6.6, 7.5], "RPBE": [5.2, 6.5, 7.5], "range": [1.6, 1.3, 1.1], "range_without_RPBE": [1.6, 1.3, 1.1]}}, "backward": {"rev-vdW-DF2_zero_point_change_to_the_top_eV": -0.13, "rev-vdW-DF2_prefactor_over_the_top_at_300_°C_per_s": "1.3e+12", "log10_rate_constant_per_s": {"rev-vdW-DF2": [-4.8, -1.9, 0.2], "r²SCAN+rVV10": [-5.9, -2.7, -0.5], "optB88-vdW": [-5.1, -2.1, 0.0], "RPBE": [-6.9, -3.6, -1.3], "range": [2.1, 1.7, 1.5], "range_without_RPBE": [1.1, 0.8, 0.7]}}}, "in_rev-vdW-DF2": {"apart": {"CH3NC(CH3)NCH2O*": "N to 1 Cu (×2); O to 2 Cu", "O*": "O to 3 Cu", "CH3NC(CH3)NCHO*": "N to 1 Cu (×2); O to 1 Cu", "OH*": "O to 3 Cu"}, "along_the_path": {"before": {"eV_against_the_top_on_the_structures_mesh": -0.64, "parting_C12–H13_Å": 1.11, "forming_H13–O16_Å": 2.62, "bonded": "N to 1 Cu (×2); O to 2 Cu; O to 3 Cu"}, "top": {"eV_against_the_top_on_the_structures_mesh": 0.0, "parting_C12–H13_Å": 1.32, "forming_H13–O16_Å": 1.33, "bonded": "N to 1 Cu (×2); O to 2 Cu; O to 3 Cu"}, "after": {"eV_against_the_top_on_the_structures_mesh": -1.59, "parting_C12–H13_Å": 3.4, "forming_H13–O16_Å": 0.97, "bonded": "N to 1 Cu (×2); O to 1 Cu; O to 3 Cu"}}, "at_the_top": {"bonds_to_the_slab_Å": {"N5–Cu(s)": [2.0], "N11–Cu(s)": [1.95], "O15–Cu(s)": [2.0, 2.17], "O16–Cu(s)": [1.92, 1.98, 2.03]}, "own_bonds_Å": {"C1–N5": 1.46, "N5–C6": 1.33, "C6–C7": 1.51, "C6–N11": 1.35, "N11–C12": 1.41, "C12–H13": 1.32, "C12–O15": 1.36}, "bader_charge_e": -1.62, "bader_charges_e": {"C1": 0.33, "N5": -1.1, "C6": 1.02, "C7": 0.01, "N11": -1.12, "C12": 0.83, "O15": -1.07, "O16": -0.98}, "work_function_eV": {"clean": 5.02, "with_it": 3.9}, "d_band_centre_of_the_bonded_atoms_when_clean_eV": -2.44, "largest_move_of_a_slab_atom_Å": 0.18, "wavenumbers_cm-1": "1479i 41 74 101 122 126 161 199 201 254 285 299 325 365 381 420 459 549 556 611 653 839 973 1004 1016 1036 1068 1099 1116 1173 1212 1294 1349 1355 1377 1399 1413 1425 1439 1455 1488 2898 2924 2949 2959 2980 3010 3071", "structure_Å": "C1 0.00 0.00 2.97; H2 -0.90 -0.53 3.34; H3 -0.35 0.85 2.36; H4 0.55 0.41 3.83; N5 0.84 -0.86 2.13; C6 1.53 -1.84 2.70; C7 1.43 -2.15 4.17; H8 1.31 -3.24 4.32; H9 2.35 -1.85 4.70; H10 0.58 -1.65 4.65; N11 2.35 -2.58 1.93; C12 3.22 -3.56 2.43; H13 2.57 -4.69 2.19; H14 3.44 -3.52 3.51; O15 4.33 -3.77 1.67; O16 2.15 -5.57 1.29; Cu(s) 0.92 -0.47 0.17; Cu(s) 2.21 -2.63 -0.02; Cu(s) 3.59 -4.95 0.01; Cu(s) 4.82 -2.69 0.07; Cu(s) 2.22 -7.18 0.14; Cu(s) 0.87 -4.87 0.05"}}, "run_times": ["a search for a fragment's poses with the learned potential PET-MAD (79 atoms): 834 s on 16 vCPUs (AMD EPYC).", "a search for a step's saddles with the learned potential PET-MAD (80 atoms): 1,349 s on 16 vCPUs (Intel Xeon).", "rev-vdW-DF2 search for a saddle and its ends in our DFT code, with the learned potential PET-MAD choosing the steps (80 atoms): 1,384 s on 16 vCPUs (Intel Xeon).", "rev-vdW-DF2 relaxation of a slab in our DFT code (64 atoms): 33 s on 16 vCPUs (AMD EPYC).", "rev-vdW-DF2 single point on a slab in our DFT code, with a search for lower electronic states, 3 runs (64 to 80 atoms): 22 to 358 s each on 16 vCPUs (AMD EPYC).", "r²SCAN+rVV10 single point on a slab in our DFT code, with a search for lower electronic states, 2 runs (64 to 80 atoms): 210 to 643 s each on 16 vCPUs (AMD EPYC, Intel Xeon).", "optB88-vdW single point on a slab in our DFT code, with a search for lower electronic states, 2 runs (64 to 80 atoms): 73 to 85 s each on 16 vCPUs (AMD EPYC, Intel Xeon).", "RPBE single point on a slab in our DFT code, with a search for lower electronic states, 2 runs (64 to 80 atoms): 50 to 172 s each on 16 vCPUs (AMD EPYC, Intel Xeon).", "searches for saddles and their ends with a learned potential, and not DFT (80 atoms): 17 s on one shared H100.", "rev-vdW-DF2 force constants of an adsorbate by finite differences in our DFT code, 3 runs (80 atoms): 523 to 1,241 s each on 16 vCPUs (AMD EPYC)."]}